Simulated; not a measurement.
{"material": "Sn on CdS(10-10)", "family": "semiconductors under one contact", "design": {"semiconductor": "CdS", "face": "(10-10)", "contact": "Sn"}, "name": "Sn on CdS(10-10)", "semiconductor": "CdS", "semiconductor_face": "(10-10)", "contact": "Sn", "contact_structure": "white tin", "contact_space_group": "I4_1/amd", "spin": "none, so any magnetic order is left out", "terminating_element": null, "segregated_element": null, "method": "Periodic cells of alternating semiconductor and contact, each with two interfaces and its own orientation of the contact, which takes the strain. The learned potential PET-MAD chose each cell's endings and arrangement. Our DFT code then relaxed all but the semiconductor's middle in r²SCAN (PAW, 480 eV). A barrier joins r²SCAN's Fermi level to the bulk's HSE06 band edges through the electrostatic potential in that middle, with spin–orbit coupling in the valence edge. It and the interface energy are means of the cell's two interfaces. The interface energy is against the bulk semiconductor and the strained contact, whose strain energy is the learned potential's, at the chemical potentials given, which are in the middle of any range that is left free, and against the pure element for any added atoms. That with no reservoir has each cell at the potentials that favour it least, of those that the two crystals allow. A relaxation has settled once its forces are under 0.12 eV/Å and the next step promises under 0.03 eV, or once they are under 0.35 eV/Å and two steps have gained under 0.03 eV.", "check_against_measurements": {"summary": "The calculated electron barriers were compared with 84 published values, for cleanly laid metals and a few silicides on 16 semiconductors, and their difference between two semiconductors under one contact was 0.42 eV off (root mean square), or 0.38 eV without two partly finished cases. Diamond, SiC, GaN and ZnO were then set aside, as their barriers had been 0.6 to 1.2 eV off in separate checks of changing the contact, and on the other eleven it was 0.30 eV off, against 0.58 eV for predicting none, with barriers that were 0.16 eV too low on average, and nearly 0.4 eV on ZnS, ZnTe and CdTe. The difference between two contacts on one III–V crystal was worse than predicting none, and so was that between two nitrides or other such compounds on Si or Ge. On Ge, counting a later comparison, six of the seven contacts that were calculated under 0.35 eV measure 0.49 to 0.60. The ordered alloys, InAs, GaSb, AlSb, AlP, BP, BAs, BeTe, CdSe, the polar faces of CdS, compound contacts on any of these but Si and Ge, hole barriers, interface energies and the effect of changing the face are unchecked.", "properties": {"electron barrier": {"bar": "missed, with an error in a change of 0.42 eV, against a bar of 0.40 and 1.50 for predicting no change, once two partly finished cases are counted", "least_change_taken_as_resolved": "0.45 eV"}}, "failed": {"a barrier's change between two contacts on one III–V crystal": "an error in a change of 0.22 eV, against a bar of 0.40 and 0.17 for predicting no change", "a barrier's change between two nitrides or other such compounds on Si or Ge": "an error in a change of 0.36 eV, against a bar of 0.40 and 0.26 for predicting no change"}}, "notes": ["every interface is clean and at 0 K; the search lets the outer 3 to 4 Å of each crystal mix, which for a reactive metal can take up most or all of the contact, as that may be only 11 Å thick", "the search is short and can miss the lowest arrangement, and the barriers have no image lowering or band bending", "the k-mesh is shifted to leave out the zone's centre, so states at a band's very edge aren't sampled; a negative barrier means that the Fermi level lies in the band, and its size is rough", "VASP supplied the band edges' small steps from the k-mesh to the true extrema, and the spin–orbit shift"], "caution": "Some of these results are doubtful; see the notes after them.", "electron_barrier_eV": -0.06, "hole_barrier_eV": 2.22, "hse06_band_gap_eV": 2.16, "interface_energy_J_per_m2": 0.35, "interface_energy_with_no_reservoir_J_per_m2": 0.9, "values_are": "means over the cells", "cells_without_a_result": 0, "barrier_standard_error_eV": 0.1, "barrier_standard_error_is": "from the 0.14 eV by which such a contact's cells usually scatter", "chemical_potentials_against_the_elements_eV": {"Cd": -0.81, "S": -0.81, "Sn": 0.0}, "cells": [{"contact_face": "(110)", "contact_strains_percent": [6.4, 0.2], "area_angstrom2": 56.5, "formula": "Cd27S32Sn31", "electron_barrier_eV": -0.08, "hole_barrier_eV": 2.25, "interface_energy_J_per_m2": 0.34, "rough_electron_barriers_at_the_semiconductors_upper_and_lower_faces_from_the_field_in_its_middle_eV": [-0.25, 0.09], "k_mesh": [4, 4, 1], "largest_force_eV_per_angstrom": 0.074, "relaxation_settled": true, "thickest_mixed_layer_angstrom": 1.6, "contact_atoms": 31, "contact_atoms_over_3.6_angstrom_from_the_semiconductors": 23, "structure_from_the_learned_potential": {"lattice_angstrom": [[0.0, 6.778, 0.0], [-8.341, 0.0, 0.0], [-2.816, -2.98, 43.196]], "species": ["Sn", "Sn", "Sn", "Sn", "Sn", "Sn", "S", "Sn", "Sn", "S", "S", "S", "S", "Cd", "Cd", "Cd", "S", "Cd", "S", "S", "S", "Cd", "Cd", "Cd", "S", "Cd", "S", "Cd", "S", "Cd", "S", "Cd", "S", "Cd", "S", "Cd", "S", "Cd", "S", "Cd", "S", "Cd", "S", "Cd", "S", "Cd", "S", "Cd", "S", "Cd", "S", "Cd", "S", "Cd", "S", "Cd", "S", "Cd", "S", "Cd", "S", "S", "Cd", "Cd", "S", "S", "Sn", "S", "Sn", "Sn", "Sn", "Sn", "Sn", "Sn", "Sn", "Sn", "Sn", "Sn", "Sn", "Sn", "Sn", "Sn", "Sn", "Sn", "Sn", "Sn", "Sn", "Sn", "Sn", "Sn"], "cartesian_positions_angstrom": [[-0.213, 5.78, -17.648], [-3.982, 5.336, -17.555], [-4.007, 2.341, -17.577], [-0.325, 2.763, -17.467], [-2.246, 0.572, -15.838], [-6.305, 0.21, -15.359], [-6.264, 4.437, -14.649], [-0.288, 3.593, -14.024], [-3.904, 3.6, -13.987], [-4.301, 0.99, -13.766], [-8.223, 1.021, -13.756], [-0.015, 4.22, -11.454], [-4.167, 4.208, -11.444], [-8.302, 0.02, -11.402], [-4.193, 0.014, -11.395], [-6.274, 3.36, -10.241], [-2.079, 0.819, -10.244], [-2.08, 3.372, -10.19], [-6.248, 0.821, -10.168], [-6.256, 4.207, -7.849], [-2.086, 4.22, -7.818], [-2.085, -0.001, -7.815], [-6.256, 6.761, -7.756], [-8.335, 3.393, -6.606], [-8.351, 0.836, -6.62], [-4.178, 3.392, -6.606], [-4.161, 0.836, -6.62], [-4.17, 0.003, -4.214], [-4.17, 4.226, -4.214], [-8.341, 0.003, -4.214], [-8.341, 4.226, -4.214], [-6.256, 3.392, -3.01], [-6.256, 0.837, -3.01], [-2.085, 3.392, -3.01], [-2.085, 0.837, -3.01], [-2.085, 0.003, -0.602], [-2.085, 4.226, -0.602], [-6.256, 0.003, -0.602], [-6.256, 4.226, -0.602], [-4.17, 3.392, 0.602], [-4.17, 0.837, 0.602], [-8.341, 3.392, 0.602], [-8.341, 0.837, 0.602], [-8.341, 0.003, 3.01], [-8.341, 4.226, 3.01], [-4.17, 0.003, 3.01], [-4.17, 4.226, 3.01], [-2.085, 3.392, 4.214], [-2.085, 0.837, 4.214], [-6.256, 3.392, 4.214], [-6.256, 0.837, 4.214], [-6.261, -0.019, 6.588], [-6.26, 4.2, 6.656], [-2.106, -0.003, 6.588], [-2.058, 4.219, 6.624], [-4.137, 3.335, 7.737], [-8.352, 0.816, 7.799], [-0.009, 3.365, 7.831], [-4.185, 0.793, 7.83], [-0.077, 0.02, 10.178], [-4.059, 4.181, 10.166], [-0.058, 4.191, 10.296], [-4.132, -0.009, 10.236], [-6.217, 3.343, 11.367], [-2.095, 0.966, 11.451], [-6.288, 0.786, 11.412], [-2.138, 3.572, 11.858], [-5.452, 4.514, 13.511], [-7.068, 6.444, 13.697], [-2.98, 0.612, 14.235], [-1.155, 5.371, 15.235], [-1.458, 2.543, 15.789], [-5.566, 0.887, 15.839], [-5.667, 3.784, 15.992], [-7.75, 2.082, 17.831], [-7.475, 5.701, 17.444], [-3.296, 3.8, 17.697], [-3.216, -0.0, 17.526], [-5.23, 2.395, 19.603], [-5.352, 6.086, 19.736], [-0.988, 4.333, 19.614], [-1.243, 0.662, 19.746], [-7.035, 3.943, 21.511], [-7.422, 0.516, 21.865], [-3.062, 5.521, 21.679], [-2.869, 2.377, 21.579], [-5.034, 4.386, 23.811], [-4.895, 1.013, 23.559], [-0.899, 5.825, 23.842], [-0.673, 2.849, 23.697]]}, "structure_relaxed_in_r2scan": {"lattice_angstrom": [[0.0, 6.778, 0.0], [-8.341, 0.0, 0.0], [-2.87, -2.953, 43.308]], "species": ["Sn", "Sn", "Sn", "Sn", "Sn", "Sn", "S", "Sn", "Sn", "S", "S", "S", "S", "Cd", "Cd", "Cd", "S", "Cd", "S", "S", "S", "Cd", "Cd", "Cd", "S", "Cd", "S", "Cd", "S", "Cd", "S", "Cd", "S", "Cd", "S", "Cd", "S", "Cd", "S", "Cd", "S", "Cd", "S", "Cd", "S", "Cd", "S", "Cd", "S", "Cd", "S", "Cd", "S", "Cd", "S", "Cd", "S", "Cd", "S", "Cd", "S", "S", "Cd", "Cd", "S", "S", "Sn", "S", "Sn", "Sn", "Sn", "Sn", "Sn", "Sn", "Sn", "Sn", "Sn", "Sn", "Sn", "Sn", "Sn", "Sn", "Sn", "Sn", "Sn", "Sn", "Sn", "Sn", "Sn", "Sn"], "cartesian_positions_angstrom": [[-0.207, 5.77, -17.601], [-4.008, 5.296, -17.477], [-4.106, 2.27, -17.574], [-0.251, 2.756, -17.452], [-2.155, 0.62, -15.903], [-6.26, 0.17, -15.378], [-6.272, 4.464, -14.521], [-0.324, 3.594, -14.045], [-3.892, 3.593, -13.993], [-4.339, 1.023, -13.746], [-8.227, 1.032, -13.786], [-0.03, 4.241, -11.44], [-4.149, 4.238, -11.422], [-8.313, 0.037, -11.444], [-4.21, 0.036, -11.404], [-6.271, 3.39, -10.28], [-2.085, 0.837, -10.239], [-2.078, 3.39, -10.191], [-6.27, 0.845, -10.165], [-6.256, 4.216, -7.848], [-2.087, 4.228, -7.8], [-2.086, 0.005, -7.833], [-6.261, 6.766, -7.776], [-8.329, 3.392, -6.623], [-8.352, 0.838, -6.611], [-4.184, 3.389, -6.622], [-4.164, 0.836, -6.614], [-4.17, 0.003, -4.214], [-4.17, 4.226, -4.214], [-8.341, 0.003, -4.214], [-8.341, 4.226, -4.214], [-6.256, 3.392, -3.01], [-6.256, 0.837, -3.01], [-2.085, 3.392, -3.01], [-2.085, 0.837, -3.01], [-2.085, 0.003, -0.602], [-2.085, 4.226, -0.602], [-6.256, 0.003, -0.602], [-6.256, 4.226, -0.602], [-4.17, 3.392, 0.602], [-4.17, 0.837, 0.602], [-8.341, 3.392, 0.602], [-8.341, 0.837, 0.602], [-8.341, 0.003, 3.01], [-8.341, 4.226, 3.01], [-4.17, 0.003, 3.01], [-4.17, 4.226, 3.01], [-2.085, 3.392, 4.214], [-2.085, 0.837, 4.214], [-6.256, 3.392, 4.214], [-6.256, 0.837, 4.214], [-6.265, -0.018, 6.605], [-6.266, 4.207, 6.637], [-2.099, -0.004, 6.6], [-2.053, 4.225, 6.607], [-4.139, 3.35, 7.736], [-8.355, 0.826, 7.803], [-0.008, 3.374, 7.849], [-4.18, 0.81, 7.804], [-0.069, 0.044, 10.209], [-4.073, 4.216, 10.127], [-0.06, 4.227, 10.283], [-4.149, 0.011, 10.226], [-6.216, 3.398, 11.39], [-2.118, 0.989, 11.444], [-6.28, 0.859, 11.358], [-2.148, 3.607, 11.845], [-5.4, 4.637, 13.435], [-7.09, 6.534, 13.692], [-2.938, 0.584, 14.202], [-1.153, 5.388, 15.3], [-1.322, 2.542, 15.637], [-5.516, 0.947, 15.819], [-5.576, 3.841, 15.899], [-7.657, 2.11, 17.789], [-7.465, 5.604, 17.512], [-3.184, 3.752, 17.606], [-3.265, 0.02, 17.606], [-5.208, 2.466, 19.663], [-5.327, 6.118, 19.715], [-1.05, 4.272, 19.708], [-1.166, 0.73, 19.679], [-7.109, 3.798, 21.627], [-7.394, 0.417, 21.892], [-3.12, 5.447, 21.738], [-2.878, 2.25, 21.701], [-5.096, 4.372, 23.864], [-4.971, 0.977, 23.749], [-0.986, 5.847, 23.875], [-0.743, 2.85, 23.859]]}}, {"contact_face": "(101)", "contact_strains_percent": [6.3, 1.3], "area_angstrom2": 84.8, "formula": "Cd37S44Sn45", "electron_barrier_eV": -0.04, "hole_barrier_eV": 2.2, "interface_energy_J_per_m2": 0.36, "k_mesh": [4, 2, 1], "largest_force_eV_per_angstrom": 0.076, "relaxation_settled": true, "thickest_mixed_layer_angstrom": 2.8, "contact_atoms": 45, "contact_atoms_over_3.6_angstrom_from_the_semiconductors": 32, "structure_from_the_learned_potential": {"lattice_angstrom": [[0.0, 6.778, 0.0], [-12.511, 0.0, 0.0], [-0.586, -0.816, 40.893]], "species": ["Sn", "Sn", "Sn", "Sn", "Sn", "Sn", "Sn", "Sn", "Sn", "Sn", "Sn", "Sn", "Sn", "S", "S", "S", "S", "S", "Cd", "Cd", "Cd", "S", "S", "S", "S", "Cd", "Cd", "Cd", "Cd", "S", "Cd", "S", "Cd", "S", "Cd", "S", "Cd", "S", "Cd", "S", "Cd", "S", "Cd", "S", "Cd", "S", "Cd", "S", "Cd", "S", "Cd", "S", "Cd", "S", "Cd", "S", "Cd", "S", "Cd", "S", "Cd", "S", "Cd", "S", "Cd", "S", "Cd", "S", "Cd", "S", "Cd", "S", "Cd", "S", "Cd", "S", "Cd", "Cd", "Cd", "S", "S", "S", "S", "S", "S", "Cd", "Cd", "Cd", "Cd", "S", "S", "S", "Sn", "Sn", "S", "Sn", "Sn", "S", "Sn", "Sn", "Sn", "Sn", "Sn", "Sn", "Sn", "Sn", "Sn", "Sn", "Sn", "Sn", "Sn", "Sn", "Sn", "Sn", "Sn", "Sn", "Sn", "Sn", "Sn", "Sn", "Sn", "Sn", "Sn", "Sn", "Sn", "Sn"], "cartesian_positions_angstrom": [[-8.023, 4.608, -15.58], [-1.817, 4.608, -15.417], [-8.053, 0.932, -15.709], [-4.681, 0.78, -15.404], [-11.017, 0.802, -15.609], [-1.71, 0.882, -15.588], [-10.955, 4.576, -15.558], [-4.753, 4.513, -15.576], [-6.434, 2.681, -13.82], [-0.053, 2.855, -13.725], [-4.18, 0.086, -11.845], [-8.343, 0.109, -11.84], [0.006, 0.166, -11.786], [-4.175, 4.351, -11.422], [-8.35, 4.373, -11.4], [-0.01, 4.351, -11.326], [-2.079, 0.832, -10.252], [-6.264, 0.807, -10.268], [-6.257, 3.475, -10.245], [-10.38, 3.494, -10.186], [-2.152, 3.483, -10.19], [-10.424, 0.844, -10.243], [-6.256, 4.183, -7.813], [-10.424, 4.207, -7.775], [-2.091, 4.203, -7.78], [-2.088, 6.746, -7.797], [-6.255, 6.722, -7.823], [-10.42, 6.75, -7.789], [-8.329, 3.376, -6.591], [-8.328, 0.82, -6.647], [-4.184, 3.373, -6.59], [-4.179, 0.817, -6.649], [-12.514, 3.377, -6.59], [-12.512, 0.824, -6.644], [-4.17, 0.003, -4.214], [-4.17, 4.226, -4.214], [-12.511, 0.003, -4.214], [-12.511, 4.226, -4.214], [-8.341, 0.003, -4.214], [-8.341, 4.226, -4.214], [-6.256, 3.392, -3.01], [-6.256, 0.837, -3.01], [-2.085, 3.392, -3.01], [-2.085, 0.837, -3.01], [-10.426, 3.392, -3.01], [-10.426, 0.837, -3.01], [-2.085, 0.003, -0.602], [-2.085, 4.226, -0.602], [-10.426, 0.003, -0.602], [-10.426, 4.226, -0.602], [-6.256, 0.003, -0.602], [-6.256, 4.226, -0.602], [-4.17, 3.392, 0.602], [-4.17, 0.837, 0.602], [-12.511, 3.392, 0.602], [-12.511, 0.837, 0.602], [-8.341, 3.392, 0.602], [-8.341, 0.837, 0.602], [-12.511, 0.003, 3.01], [-12.511, 4.226, 3.01], [-8.341, 0.003, 3.01], [-8.341, 4.226, 3.01], [-4.17, 0.003, 3.01], [-4.17, 4.226, 3.01], [-2.085, 3.392, 4.214], [-2.085, 0.837, 4.214], [-10.426, 3.392, 4.214], [-10.426, 0.837, 4.214], [-6.256, 3.392, 4.214], [-6.256, 0.837, 4.214], [-10.402, 0.008, 6.596], [-10.428, 4.227, 6.628], [-6.254, 0.006, 6.6], [-6.268, 4.224, 6.633], [-2.095, -0.002, 6.596], [-2.09, 4.22, 6.625], [-12.512, 3.347, 7.748], [-8.354, 3.367, 7.795], [-4.178, 3.36, 7.752], [0.003, 0.807, 7.804], [-8.328, 0.823, 7.841], [-4.169, 0.813, 7.857], [-8.405, 4.252, 10.204], [-4.146, 4.211, 10.188], [-12.521, 4.202, 10.183], [-12.381, 0.063, 10.21], [-8.39, 0.08, 10.265], [-4.182, 0.02, 10.26], [-6.289, 3.506, 11.433], [-6.255, 0.903, 11.495], [-10.412, 0.931, 11.537], [-2.022, 0.837, 11.444], [-2.06, 3.507, 11.654], [-10.395, 3.488, 11.824], [-6.337, 4.545, 13.772], [-6.628, 0.362, 14.084], [-1.511, 0.232, 14.076], [-0.079, 3.259, 14.399], [-11.246, 5.509, 14.443], [-2.486, 4.252, 14.643], [-8.582, 3.636, 14.712], [-3.923, 1.711, 14.915], [-11.747, 2.26, 16.872], [-8.5, 5.444, 17.112], [-8.53, 1.681, 17.108], [-5.381, 5.222, 17.401], [-2.133, 1.554, 17.355], [-2.273, 5.329, 17.448], [-11.667, 5.326, 17.444], [-5.548, 2.158, 17.388], [-2.304, 7.113, 20.176], [-11.642, 3.4, 19.983], [-8.521, 7.209, 20.081], [-5.37, 3.583, 20.116], [-8.536, 3.664, 19.638], [-5.391, 7.053, 19.837], [-2.275, 3.55, 19.865], [-11.64, 7.094, 19.841], [-2.251, 1.979, 22.898], [-11.657, 5.427, 22.45], [-8.517, 1.95, 22.742], [-5.412, 5.436, 22.68], [-8.485, 5.158, 22.51], [-5.402, 1.88, 22.806], [-2.231, 5.156, 22.652], [-11.673, 2.019, 22.866]]}, "structure_relaxed_in_r2scan": {"lattice_angstrom": [[0.0, 6.778, 0.0], [-12.511, 0.0, 0.0], [-0.533, -0.644, 41.03]], "species": ["Sn", "Sn", "Sn", "Sn", "Sn", "Sn", "Sn", "Sn", "Sn", "Sn", "Sn", "Sn", "Sn", "S", "S", "S", "S", "S", "Cd", "Cd", "Cd", "S", "S", "S", "S", "Cd", "Cd", "Cd", "Cd", "S", "Cd", "S", "Cd", "S", "Cd", "S", "Cd", "S", "Cd", "S", "Cd", "S", "Cd", "S", "Cd", "S", "Cd", "S", "Cd", "S", "Cd", "S", "Cd", "S", "Cd", "S", "Cd", "S", "Cd", "S", "Cd", "S", "Cd", "S", "Cd", "S", "Cd", "S", "Cd", "S", "Cd", "S", "Cd", "S", "Cd", "S", "Cd", "Cd", "Cd", "S", "S", "S", "S", "S", "S", "Cd", "Cd", "Cd", "Cd", "S", "S", "S", "Sn", "Sn", "S", "Sn", "Sn", "S", "Sn", "Sn", "Sn", "Sn", "Sn", "Sn", "Sn", "Sn", "Sn", "Sn", "Sn", "Sn", "Sn", "Sn", "Sn", "Sn", "Sn", "Sn", "Sn", "Sn", "Sn", "Sn", "Sn", "Sn", "Sn", "Sn", "Sn", "Sn"], "cartesian_positions_angstrom": [[-7.998, 4.715, -15.451], [-1.874, 4.731, -15.321], [-8.151, 0.978, -15.68], [-4.805, 0.612, -15.405], [-11.049, 0.678, -15.445], [-1.846, 0.933, -15.447], [-10.92, 4.472, -15.591], [-4.777, 4.338, -15.593], [-6.472, 2.572, -13.826], [-0.096, 2.822, -13.795], [-4.141, 0.141, -11.834], [-8.318, 0.175, -11.802], [0.023, 0.17, -11.788], [-4.159, 4.399, -11.433], [-8.336, 4.432, -11.373], [0.0, 4.403, -11.296], [-2.058, 0.897, -10.239], [-6.211, 0.857, -10.241], [-6.237, 3.504, -10.283], [-10.379, 3.526, -10.207], [-2.135, 3.518, -10.214], [-10.425, 0.905, -10.23], [-6.248, 4.2, -7.818], [-10.416, 4.232, -7.768], [-2.09, 4.23, -7.776], [-2.077, 6.772, -7.823], [-6.241, 6.739, -7.831], [-10.417, 6.773, -7.815], [-8.322, 3.379, -6.611], [-8.322, 0.827, -6.632], [-4.179, 3.377, -6.609], [-4.165, 0.827, -6.629], [-12.51, 3.386, -6.613], [-12.505, 0.837, -6.626], [-4.17, 0.003, -4.214], [-4.17, 4.226, -4.214], [-12.511, 0.003, -4.214], [-12.511, 4.226, -4.214], [-8.341, 0.003, -4.214], [-8.341, 4.226, -4.214], [-6.256, 3.392, -3.01], [-6.256, 0.837, -3.01], [-2.085, 3.392, -3.01], [-2.085, 0.837, -3.01], [-10.426, 3.392, -3.01], [-10.426, 0.837, -3.01], [-2.085, 0.003, -0.602], [-2.085, 4.226, -0.602], [-10.426, 0.003, -0.602], [-10.426, 4.226, -0.602], [-6.256, 0.003, -0.602], [-6.256, 4.226, -0.602], [-4.17, 3.392, 0.602], [-4.17, 0.837, 0.602], [-12.511, 3.392, 0.602], [-12.511, 0.837, 0.602], [-8.341, 3.392, 0.602], [-8.341, 0.837, 0.602], [-12.511, 0.003, 3.01], [-12.511, 4.226, 3.01], [-8.341, 0.003, 3.01], [-8.341, 4.226, 3.01], [-4.17, 0.003, 3.01], [-4.17, 4.226, 3.01], [-2.085, 3.392, 4.214], [-2.085, 0.837, 4.214], [-10.426, 3.392, 4.214], [-10.426, 0.837, 4.214], [-6.256, 3.392, 4.214], [-6.256, 0.837, 4.214], [-10.398, -0.009, 6.61], [-10.42, 4.218, 6.61], [-6.26, -0.015, 6.614], [-6.27, 4.209, 6.624], [-2.099, -0.018, 6.614], [-2.094, 4.208, 6.614], [-12.507, 3.344, 7.763], [-8.357, 3.359, 7.826], [-4.18, 3.346, 7.779], [0.006, 0.804, 7.779], [-8.329, 0.813, 7.836], [-4.178, 0.8, 7.838], [-8.404, 4.222, 10.219], [-4.139, 4.177, 10.201], [-12.48, 4.185, 10.174], [-12.374, 0.012, 10.189], [-8.375, 0.038, 10.277], [-4.216, -0.023, 10.258], [-6.287, 3.452, 11.433], [-6.262, 0.867, 11.489], [-10.414, 0.886, 11.5], [-2.034, 0.772, 11.355], [-2.036, 3.429, 11.659], [-10.403, 3.433, 11.872], [-6.293, 4.476, 13.76], [-6.627, 0.244, 14.124], [-1.564, 0.096, 13.968], [0.088, 3.235, 14.455], [-11.229, 5.576, 14.443], [-2.397, 4.12, 14.722], [-8.608, 3.808, 14.723], [-3.913, 1.578, 14.994], [-11.73, 2.25, 17.029], [-8.495, 5.503, 17.203], [-8.589, 1.791, 17.049], [-5.374, 5.466, 17.263], [-2.123, 1.582, 17.438], [-2.228, 5.274, 17.437], [-11.679, 5.602, 17.403], [-5.596, 2.327, 17.358], [-2.306, 7.203, 20.242], [-11.708, 3.532, 19.996], [-8.513, 7.102, 20.088], [-5.433, 3.708, 20.134], [-8.575, 3.614, 19.833], [-5.37, 7.08, 19.917], [-2.332, 3.729, 20.016], [-11.62, 7.116, 19.994], [-2.268, 1.918, 22.954], [-11.673, 5.491, 22.688], [-8.526, 2.053, 22.738], [-5.44, 5.52, 22.738], [-8.513, 5.335, 22.668], [-5.41, 2.042, 22.757], [-2.265, 5.196, 22.833], [-11.66, 2.112, 22.861]]}}], "notes_on_the_results": {"notes": ["in cells 1 and 2 the two interfaces together are rich in the semiconductor's anions, as the search could choose among a face's endings and add atoms; a real contact with fewer to draw on could have another barrier", "at electron barriers under 0.18 eV the Fermi level is inside r²SCAN's own conduction band, whose electrons may hold the barrier up", "in all of its cells the two crystals have mixed, so the interface isn't abrupt: the barrier there is that of the mixed layer found, and not of the contact's own crystal and face, and the interface energy includes the heat of that reaction, as far as this thin cell and short search let it go", "the search could add or remove atoms at the chemical potentials given, as if from a reservoir, and the interface energy includes what that gained; had the two crystals been their only source, with pure elements left over, the same cells would give 0.90 J/m², or less if those elements reacted in turn", "the calculated gap is 0.2 to 0.4 eV narrower than the measured one"]}, "run_times": ["structure search with the learned potential PET-MAD, 2 runs (90 to 126 atoms): 516 to 840 s each on 16 vCPUs (AMD EPYC).", "r²SCAN relaxation in our DFT code, 2 runs (90 to 126 atoms): 127 to 292 s each on 16 vCPUs (AMD EPYC).", "r²SCAN single point in our DFT code (90 atoms): 463 s on 16 vCPUs (AMD EPYC).", "r²SCAN single point in our DFT code (126 atoms): 122 s on 16 vCPUs (AMD EPYC)."]}